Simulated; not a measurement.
{"formula": "Ca2ZnP2", "space_group": "P6_3/mmc", "property": "orbital make-up of the electronic states", "method": {"name": "r²SCAN, with Löwdin's projections of the states", "program": "our DFT code", "known_error": "In our tests on 61 crystals, our DFT code and VASP agreed within 0.05 eV on a centre and 1 point on a share nine times in ten, but another choice of orbitals often changes a share by 10 to 60% of itself, and typically moves a centre by 0.1 eV, or by 0.3 for an early metal's d and 0.7 for a metal's p."}, "notes": ["Our DFT code projects the states on free atoms' orbitals, made orthogonal by Löwdin's method, and our own script averages over energy, so counts and shares are approximate.", "A shell's centre is the mean energy of the middle 80% of its filled states, over all its element's atoms, and its marks are the means around their 10% and 90% points. Its count includes its share of the bonds, so a formally empty shell has one too.", "In our tests against measurement (in arXiv:1505.05245 and arXiv:2007.11150), r²SCAN put the d states of Zn and Cd 1.6 to 3.2 eV too high.", "Energies are from the valence-band top, and states are counted down to −17 eV. A shell may have gaps between its marks, so its centre is a mean and needn't be a level. Weight in a distant band can pull a mark far out, and the centre too.", "The shares of the highest filled and the lowest empty state are means over any states that are degenerate with them. Those within 0.3 eV can differ, since a flatter band nearby can outweigh that state.", "The empty d shell of Ca is projected on for the shares, and not for the counts.", "The d shell of Ca is wide enough to take in part of the neighbours' states, so its weight in the filled states can be too high."], "caution": "Some of these results are doubtful; see the notes after them.", "values": {"filled_shells": {"Zn 3d": {"electrons_per_atom": 10.0, "centre_eV": -7.94, "lower_mark_eV": -8.1, "upper_mark_eV": -7.6}, "P 3p": {"electrons_per_atom": 4.9, "centre_eV": -1.91, "lower_mark_eV": -4.7, "upper_mark_eV": -0.5}}, "shares_within_0.3_eV_of_the_valence_band_top_percent": {"P 3p": 72, "Ca 3d": 27, "the rest": 1}, "shares_within_0.3_eV_of_the_conduction_band_bottom_percent": {"Ca 3d": 50, "P 3p": 7, "the rest": 43}, "shares_of_the_highest_filled_state_percent": {"P 3p": 77, "Ca 3d": 21, "Zn 3d": 1, "the rest": 1}, "shares_of_the_lowest_empty_state_percent": {"Ca 3d": 54, "the rest": 46}}, "structure": {"cell": {"a": 4.125, "c": 15.051}, "sites": [["Ca", "4f", "1/3", "2/3", 0.5966], ["Zn", "2b", 0, 0, 0.25], ["P", "2a", 0, 0, 0], ["P", "2c", "1/3", "2/3", 0.25]], "relaxed_in": "r²SCAN", "starting_structure": "a calculated one from the Open Quantum Materials Database"}, "ground_state": {"method": "r²SCAN", "program": "our DFT code", "energy_above_hull_meV_per_atom": 70, "magnetic_order": "none"}, "notes_on_the_results": {"notes": ["The rest of the states lies in shells that aren't named, such as most elements' outer s, or in no orbital, as between the atoms. At the conduction-band bottom it is so large that the named shells are a poor description. Most metals' empty p shells aren't projected on, so their neighbours' counts and shares take in part of that weight.", "The remaining notes are on the crystal's structure and ground state.", "The crystal lies 70 meV per atom above another structure of this formula, one built by analogy with a form of Ca₂CdP₂, in space group Cmc2_1.", "At its size, the gap in r²SCAN is typically 20 to 40% too narrow, by our tests, and can be under half the real one."]}, "run_times": {"this_property": ["Our DFT code, r²SCAN single point with density of states, 2 runs (10 atoms, 192 k-points, 1,024-point k-mesh for the density of states): 5 to 18 s each on 16 vCPUs.", "Of these, the runs added for the analysis of the shells (methods run: r²SCAN) used 4.8 vCPU-minutes.", "Of these, the runs added for the analysis of the band edges (methods run: r²SCAN) used 80 vCPU-seconds.", "A calculation may also rest on runs that weren't added for it."]}}